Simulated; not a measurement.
{"series": "on bare Co(0001): first a precursor of Si dissociates at its bond to F; and in this step the two parts join again and leave", "what_changes": "the rest of the precursor", "about": "These values are gathered from the members' own records, and the series may have further members that aren't given here. A pair of members is compared in the methods that have both. The methods disagree on it if two put it in opposite orders, each by more than any stated margin, and it's otherwise too close to tell if one is within that margin. Signs are counted likewise. A percentage is null where the mean size is within the margin. Agreement between methods doesn't show that they're right.", "quantities": [{"quantity": "the barrier from the lowest earlier minimum on the surface to the saddle, in eV", "methods_and_checks": ["Plane-wave PAW DFT on slabs in the DFT code, with no zero-point terms. A learned potential proposed the structures, r²SCAN+rVV10 converged them, and any other method is a single point on those. This sort of step hasn't been checked against measurements. Where 17 of our saddles' energies from the gas were set against experiments, mostly for small molecules on silicon and metals, r²SCAN+rVV10 was off by 0.38 eV on average (70% of their mean size), and too low in 16. On the same structures the error was 0.30 eV (55%) in rev-vdW-DF2, 0.28 eV (51%) in RPBE. The methods' agreement is therefore also counted without them."], "members": [{"member": "SiF₄", "note": "Its own record lists a doubt.", "r²SCAN+rVV10": 0.72, "rev-vdW-DF2": 0.57, "RPBE": 0.55}, {"member": "SiMe₃F", "note": "Its own record lists a doubt.", "r²SCAN+rVV10": 0.99, "rev-vdW-DF2": 0.93, "RPBE": 0.86}], "agreement": {"margin": 0.03, "rev-vdW-DF2 against r²SCAN+rVV10": {"on_each_member's_sign": {"agree": 2, "disagree": 0}, "on_each_pair's_order": {"agree": 1, "disagree": 0}, "mean_difference": -0.105, "mean_absolute_difference_as_percent_of_the_mean_size": 12.3, "mean_absolute_difference_in_changes_between_members_as_percent_of_their_mean_size": 33.3}, "RPBE against r²SCAN+rVV10": {"on_each_member's_sign": {"agree": 2, "disagree": 0}, "on_each_pair's_order": {"agree": 1, "disagree": 0}, "mean_difference": -0.15, "mean_absolute_difference_as_percent_of_the_mean_size": 17.5, "mean_absolute_difference_in_changes_between_members_as_percent_of_their_mean_size": 14.8}}}, {"quantity": "the largest rise on the whole way from the reactants to the products, any desorption included, in eV", "methods_and_checks": ["Plane-wave PAW DFT on slabs in the DFT code, with no zero-point terms. A learned potential proposed the structures, r²SCAN+rVV10 converged them, and any other method is a single point on those. This sort of step hasn't been checked against measurements. Where 17 of our saddles' energies from the gas were set against experiments, mostly for small molecules on silicon and metals, r²SCAN+rVV10 was off by 0.38 eV on average (70% of their mean size), and too low in 16. On the same structures the error was 0.30 eV (55%) in rev-vdW-DF2, 0.28 eV (51%) in RPBE. The methods' agreement is therefore also counted without them."], "members": [{"member": "SiF₄", "note": "Its own record lists a doubt.", "r²SCAN+rVV10": 0.72, "rev-vdW-DF2": 0.57, "RPBE": 0.55}, {"member": "SiMe₃F", "note": "Its own record lists a doubt.", "r²SCAN+rVV10": 0.99, "rev-vdW-DF2": 0.93, "RPBE": 0.86}], "agreement": {"margin": 0.03, "rev-vdW-DF2 against r²SCAN+rVV10": {"on_each_member's_sign": {"agree": 2, "disagree": 0}, "on_each_pair's_order": {"agree": 1, "disagree": 0}, "mean_difference": -0.105, "mean_absolute_difference_as_percent_of_the_mean_size": 12.3, "mean_absolute_difference_in_changes_between_members_as_percent_of_their_mean_size": 33.3}, "RPBE against r²SCAN+rVV10": {"on_each_member's_sign": {"agree": 2, "disagree": 0}, "on_each_pair's_order": {"agree": 1, "disagree": 0}, "mean_difference": -0.15, "mean_absolute_difference_as_percent_of_the_mean_size": 17.5, "mean_absolute_difference_in_changes_between_members_as_percent_of_their_mean_size": 14.8}}}, {"quantity": "the reaction energy, in eV", "methods_and_checks": ["Plane-wave PAW DFT on slabs in the DFT code, with no zero-point terms. A learned potential proposed the structures, r²SCAN+rVV10 converged them, and any other method is a single point on those. This sort of step hasn't been checked against measurements. Where 17 of our saddles' energies from the gas were set against experiments, mostly for small molecules on silicon and metals, r²SCAN+rVV10 was off by 0.38 eV on average (70% of their mean size), and too low in 16. On the same structures the error was 0.30 eV (55%) in rev-vdW-DF2, 0.28 eV (51%) in RPBE. The methods' agreement is therefore also counted without them."], "members": [{"member": "SiF₄", "note": "Its own record lists a doubt.", "r²SCAN+rVV10": 0.38, "rev-vdW-DF2": -0.05, "RPBE": -0.86}, {"member": "SiMe₃F", "note": "Its own record lists a doubt.", "r²SCAN+rVV10": 0.43, "rev-vdW-DF2": -0.01, "RPBE": -1.28}], "agreement": {"margin": 0.03, "rev-vdW-DF2 against r²SCAN+rVV10": {"on_each_member's_sign": {"agree": 0, "disagree": 1, "too_close_to_tell": 1}, "on_each_pair's_order": {"agree": 1, "disagree": 0}, "mean_difference": -0.435, "mean_absolute_difference_as_percent_of_the_mean_size": 107.4, "mean_absolute_difference_in_changes_between_members_as_percent_of_their_mean_size": 20.0}, "RPBE against r²SCAN+rVV10": {"on_each_member's_sign": {"agree": 0, "disagree": 2}, "on_each_pair's_order": {"agree": 0, "disagree": 1}, "mean_difference": -1.48, "mean_absolute_difference_as_percent_of_the_mean_size": 364.2, "mean_absolute_difference_in_changes_between_members_as_percent_of_their_mean_size": 940.0}}}]}